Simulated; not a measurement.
{"formula": "Al4Sb3As", "space_group": "P-43m", "property": "a dopant's or impurity's charge states, levels and formation energy", "of": {"defect": "Na on Al's site"}, "series": ["Guests on Al's site in Al4Sb3As (P-43m)", "Na on Al's site in different crystals"], "results": {"r²SCAN+rVV10": {"method": {"name": "r²SCAN+rVV10 supercell at one k-point, searched from several starting structures in PBEsol, corrected for its size, and set against HSE06's band edges", "program": "VASP 6.6.1 for the supercells and the alignment of the band edges, and our DFT code for the host's permittivities, gap in HSE06 and competing phases, with our own scripts for the search, the relaxations and the size correction", "known_error": "As it's run here, against 16 measured levels of s and p elements on a site (12 in Si or Ge), this method was 0.09 eV off on average, or 7% of the gap (34% at worst), where guessing mid-gap is 31% off. That passed our mark. It gave no value for 2 more. The tests of the method as it's run here weren't blind: the calculation, and our rules for which values count, were refined after results on those cases had been seen, though nothing was fitted to them. Formation energies were checked only for 8 interstitial 3d metals in Si, and were 0.43 eV (16%) from measured ones on average, and mostly too low.", "formation_energies": "They are VASP's, all raised by 0.05 eV, which is our DFT code's difference from it on single points at a charge of −1, each with its own elements. That is because VASP's PAW files here are lighter."}, "values": {"host_band_gap_in_HSE06_eV": 1.42, "stable_charges": [0, -1, -2], "further_charges_may_be_stable": true, "transition_levels": [{"charges": "0/-1", "above_valence_band_eV": 0.37, "below_conduction_band_eV": 1.05}, {"charges": "-1/-2", "above_valence_band_eV": 0.74, "below_conduction_band_eV": 0.68}], "formation_energy_with_fermi_level_at_valence_band_top_eV": {"0": 2.48, "-1": 2.86, "-2": 3.6}, "formation_energy_with_fermi_level_in_mid_gap_eV": 2.15, "growth_for_these_energies": {"favours_the_defect": "most", "chemical_potentials_from_elements_at_0_K_eV": {"Na": -0.88, "Al": -0.48}, "in_equilibrium_with": ["the phases into which the crystal would decompose, in its place", "elemental Sb", "solid AlSb from the Materials Project", "solid Na₇Al₂Sb₅ from the Materials Project"]}, "unpaired_electrons": {"0": null, "-1": 1, "-2": 0}}, "bader_charges": {"method": "Bader's partition of r²SCAN+rVV10's density in our DFT code, on VASP's structures and spins, in units of e. They are usually much smaller than formal charges.", "by_the_cell's_charge": {"0": {"guest": 0.78, "atom_that_it_replaces": 1.91, "nearest_neighbours": [{"element": "Sb", "count": 3, "mean_charge": -1.58, "in_the_perfect_crystal": -1.87}, {"element": "As", "count": 1, "mean_charge": -2.02, "in_the_perfect_crystal": -2.03}]}, "−1": {"guest": 0.78, "atom_that_it_replaces": 1.91, "nearest_neighbours": [{"element": "Sb", "count": 3, "mean_charge": -1.71, "in_the_perfect_crystal": -1.87}, {"element": "As", "count": 1, "mean_charge": -2.05, "in_the_perfect_crystal": -2.03}]}, "−2": {"guest": 0.78, "atom_that_it_replaces": 1.91, "nearest_neighbours": [{"element": "Sb", "count": 3, "mean_charge": -1.84, "in_the_perfect_crystal": -1.87}, {"element": "As", "count": 1, "mean_charge": -2.07, "in_the_perfect_crystal": -2.03}]}}}, "second_code": {"method": "Our DFT code repeated the stable states in r²SCAN+rVV10 as single points on VASP's structures and spins, with its own PAW files and its own energies of the elements. It then searched each for a lower electronic state, with the spin free and the atoms held. The structures, the band edges, any change in a larger supercell and any hydrogen-like estimate are taken from the first calculation, so those aren't checked.", "levels_above_valence_band": {"(0/−1)": {"VASP_eV": 0.37, "dft_eV": 0.38, "difference_as_percent_of_the_gap": 0.4}, "(−1/−2)": {"VASP_eV": 0.74, "dft_eV": 0.73, "difference_as_percent_of_the_gap": -0.5}}, "formation_energy_from_the_elements_in_mid_gap": {"VASP_eV": 1.7, "dft_eV": 1.75, "difference_as_percent": 2.9}, "search_by_charge": {"0": "It found no state more than 0.05 eV lower.", "−1": "It found no state more than 0.05 eV lower.", "−2": "It found no state more than 0.05 eV lower."}}, "g0w0": {"method": "Our DFT code ran G₀W₀ from r²SCAN, without spin–orbit coupling, on the host's own cell, with a k-mesh of 4×4×4, and on the defect's closed shells, with the supercell's 48 sites and one k-point. A closed shell's quasiparticle gives the level with the atoms held, and our own code corrects that for the cell's size, taking its charge as a point. VASP's energy of the relaxation that follows is added where an electron leaves, and subtracted where one arrives. A level that takes several electrons at once is the mean of its steps. These levels weren't converged in the cell's size or checked against measurements, and a d or f level can depend strongly on the functional from which G₀W₀ starts.", "host's_gap_eV": 1.66, "levels": {"(−1/−2)": {"r²SCAN+rVV10's_level_as_percent_of_HSE06's_gap": 52, "G₀W₀'s_level_above_its_valence_band_eV": 0.74, "as_percent_of_its_gap": 45, "steps": [{"from_charge": -2, "to_charge": -1, "G₀W₀'s_level_with_the_atoms_held_eV": 0.61, "r²SCAN+rVV10's_relaxation_energy_eV": 0.14}]}}}}, "HSE06": {"method": {"name": "HSE06 supercell at one k-point, with the atoms relaxed from where r²SCAN+rVV10 left them after a search in PBEsol, and corrected for its size", "program": "Our DFT code, after the semilocal runs in VASP 6.6.1, with our own scripts for the search, the relaxations and the size correction", "known_error": "As it's run here, against 18 measured levels of s and p elements on a site (13 in Si or Ge), this method was 0.08 eV off on average, or 9% of the gap (36% at worst), and mostly too high, where guessing mid-gap is 32% off. That passed our mark. The tests of the method as it's run here weren't blind: the calculation, and our rules for which values count, were refined after results on those cases had been seen, though nothing was fitted to them."}, "values": {"host_band_gap_eV": 1.42, "stable_charges": [0, -1, -2], "further_charges_may_be_stable": true, "transition_levels": [{"charges": "0/-1", "above_valence_band_eV": 0.28, "below_conduction_band_eV": 1.15}, {"charges": "-1/-2", "above_valence_band_eV": 0.66, "below_conduction_band_eV": 0.77}]}}, "DD-RSH-CAM": {"method": {"name": "DD-RSH-CAM supercell at one k-point, with the atoms relaxed from where r²SCAN+rVV10 left them after a search in PBEsol, and corrected for its size", "program": "Our DFT code, after the semilocal runs in VASP 6.6.1, with our own scripts for the search, the relaxations and the size correction", "known_error": "As it's run here, against 16 measured levels of s and p elements on a site (13 in Si or Ge), this method was 0.10 eV off on average, or 10% of the gap (42% at worst), and mostly too high, where guessing mid-gap is 31% off. That passed our mark. It gave no value for 2 more. The tests of the method as it's run here weren't blind: the calculation, and our rules for which values count, were refined after results on those cases had been seen, though nothing was fitted to them."}, "values": {"host_band_gap_eV": 1.47, "stable_charges": [0, -1, -2], "further_charges_may_be_stable": true, "transition_levels": [{"charges": "0/-1", "above_valence_band_eV": 0.32, "below_conduction_band_eV": 1.16}, {"charges": "-1/-2", "above_valence_band_eV": 0.7, "below_conduction_band_eV": 0.77}], "capture_of_a_carrier": {"charge_before": -1, "captures": "electron", "zero_phonon_line_eV": 0.77, "relaxation_energy_eV": 0.24, "mean_phonon_energy_meV": 23, "huang_rhys_factor": 10.3, "classical_barrier_to_nonradiative_capture_eV": 0.3, "emission_peak_if_radiative_eV": 0.53, "emission_width_at_300_K_eV": 0.27}}}}, "formation_energy_from_the_elements_in_mid_gap": {"about": "The guest comes from its element at 0 K, and any atom that it replaces returns to its own, so no compound limits their chemical potentials. The Fermi level is in the middle of HSE06's gap, and each method has its own lowest charge there. The elements have r²SCAN's structures and magnetic orders in each method, but for weak moments and moves worth under 0.05 eV, and any change that r²SCAN found in a larger supercell is added in each. Unless it's noted otherwise, the r²SCAN and rev-vdW-DF2 values are VASP's, shifted by our DFT code's difference from it on single points in r²SCAN. The HSE06 value comes from the same code and supercells as its levels, with no dispersion forces. The rev-vdW-DF2 value comes from single points in VASP on r²SCAN's structures and spins, at each charge within 0.5 eV of the lowest in r²SCAN. HSE06's and rev-vdW-DF2's formation energies haven't been checked against measurements. The charge in mid-gap is −1 in r²SCAN+rVV10, −2 in HSE06, −1 in rev-vdW-DF2.", "r²SCAN+rVV10": {"program": "VASP, shifted towards our DFT code", "charge": -1, "energy_eV": 1.75}, "HSE06": {"program": "our DFT code", "charge": -2, "energy_eV": 1.9, "by_charge_with_fermi_level_at_valence_band_top_eV": {"0": 2.39, "−1": 2.66, "−2": 3.32}}, "rev-vdW-DF2": {"program": "VASP, shifted towards our DFT code", "charge": -1, "energy_eV": 1.81}, "agreement": {"on_the_sign": "they agree", "spread_eV": 0.15, "spread_as_percent_of_the_mean_size": 8}}, "explaining_quantities": {"about": "These are for the first supercell, and the charges that came out stable, except those whose energy is only an estimate. Each functional relaxes from the last one's structure, and stops once it's predicted to gain under 8 meV more (16 in r²SCAN, after its first step), so distances may be a few hundredths of an Å off its own minimum, or still the last one's. One k-point can split bonds that should be equal, by as much as 6% for a soft centre in a narrow gap, and so a splitting of that size doesn't show a real distortion. A guest's move off its site may be false too. Orbitals are Kohn–Sham ones at the supercell's one k-point, which misses the band edges, and count from that functional's own valence-band top with no correction for the cell's charge, so they aren't transition levels. The nearest atoms needn't all be bonded.", "host_band_edges_on_r²SCAN+rVV10's_structure_with_the_mean_potentials_aligned": {"r²SCAN+rVV10": {"valence_band_top_eV": 0.0, "conduction_band_bottom_eV": 1.13}, "HSE06": {"valence_band_top_eV": -0.26, "conduction_band_bottom_eV": 1.17}}, "host_static_permittivity_in_r²SCAN_principal_values": [11.3, 11.3, 11.3], "r²SCAN+rVV10": {"moments_and_shares": "within VASP's atomic spheres", "nearest_atoms_of_the_replaced_atom_Å": {"As": [2.51], "Sb": [2.65, 2.65, 2.65]}, "by_charge": {"0": {"is_settled": false, "no_atom_moved_in_this_functional": true, "nearest_atoms_Å": {"As": [2.65], "Sb": [2.93, 2.93, 2.94]}, "guest_off_its_site_Å": 0.27, "largest_move_of_a_host_atom_Å": 0.34, "the_cell's_moment_μB": 2, "moment_on_the_guest_μB": 0.01, "highest_filled_orbital": {"eV": -0.22, "percent_on_the_guest": 2}, "lowest_empty_orbital": {"eV": 0.09, "percent_on_the_guest": 2}}, "-1": {"nearest_atoms_Å": {"As": [2.64], "Sb": [2.87, 2.88, 2.94]}, "guest_off_its_site_Å": 0.45, "largest_move_of_a_host_atom_Å": 0.41, "the_cell's_moment_μB": 1, "moment_on_the_guest_μB": 0.01, "highest_filled_orbital": {"eV": -0.04, "percent_on_the_guest": 2}, "lowest_empty_orbital": {"eV": 0.26, "percent_on_the_guest": 2}}, "-2": {"nearest_atoms_Å": {"As": [2.64], "Sb": [2.85, 2.86, 2.86]}, "guest_off_its_site_Å": 0.4, "largest_move_of_a_host_atom_Å": 0.53, "the_cell's_moment_μB": 0, "highest_filled_orbital": {"eV": 0.1, "percent_on_the_guest": 2}, "lowest_empty_orbital": {"eV": 1.73, "percent_on_the_guest": 0}}}}, "HSE06": {"moments_and_shares": "Hirshfeld's and Voronoi's, in our DFT code", "nearest_atoms_of_the_replaced_atom_Å": {"As": [2.51], "Sb": [2.65, 2.65, 2.65]}, "by_charge": {"0": {"nearest_atoms_Å": {"As": [2.66], "Sb": [2.94, 2.96, 2.96]}, "guest_off_its_site_Å": 0.3, "largest_move_of_a_host_atom_Å": 0.38, "the_cell's_moment_μB": 2, "moment_on_the_guest_μB": 0.08, "highest_filled_orbital": {"eV": -0.23, "percent_on_the_guest": 5}, "lowest_empty_orbital": {"eV": 0.45, "percent_on_the_guest": 7}}, "-1": {"nearest_atoms_Å": {"As": [2.66], "Sb": [2.9, 2.91, 2.92]}, "guest_off_its_site_Å": 0.44, "largest_move_of_a_host_atom_Å": 0.5, "the_cell's_moment_μB": 1, "moment_on_the_guest_μB": 0.04, "highest_filled_orbital": {"eV": -0.09, "percent_on_the_guest": 5}, "lowest_empty_orbital": {"eV": 0.7, "percent_on_the_guest": 7}}, "-2": {"nearest_atoms_Å": {"As": [2.65], "Sb": [2.85, 2.86, 2.86]}, "guest_off_its_site_Å": 0.37, "largest_move_of_a_host_atom_Å": 0.51, "the_cell's_moment_μB": 0, "highest_filled_orbital": {"eV": 0.07, "percent_on_the_guest": 6}, "lowest_empty_orbital": {"eV": 2.06, "percent_on_the_guest": 1}}}}, "DD-RSH-CAM": {"moments_and_shares": "Hirshfeld's and Voronoi's, in our DFT code", "nearest_atoms_of_the_replaced_atom_Å": {"As": [2.51], "Sb": [2.65, 2.65, 2.65]}, "by_charge": {"0": {"nearest_atoms_Å": {"As": [2.66], "Sb": [2.93, 2.95, 2.95]}, "guest_off_its_site_Å": 0.3, "largest_move_of_a_host_atom_Å": 0.37, "the_cell's_moment_μB": 2, "moment_on_the_guest_μB": 0.08, "highest_filled_orbital": {"eV": -0.24, "percent_on_the_guest": 5}, "lowest_empty_orbital": {"eV": 0.52, "percent_on_the_guest": 7}}, "-1": {"nearest_atoms_Å": {"As": [2.66], "Sb": [2.89, 2.9, 2.91]}, "guest_off_its_site_Å": 0.45, "largest_move_of_a_host_atom_Å": 0.49, "the_cell's_moment_μB": 1, "moment_on_the_guest_μB": 0.04, "highest_filled_orbital": {"eV": -0.09, "percent_on_the_guest": 5}, "lowest_empty_orbital": {"eV": 0.77, "percent_on_the_guest": 7}}, "-2": {"no_atom_moved_in_this_functional": true, "nearest_atoms_Å": {"As": [2.64], "Sb": [2.84, 2.86, 2.86]}, "guest_off_its_site_Å": 0.4, "largest_move_of_a_host_atom_Å": 0.53, "the_cell's_moment_μB": 0, "highest_filled_orbital": {"eV": 0.06, "percent_on_the_guest": 6}, "lowest_empty_orbital": {"eV": 2.1, "percent_on_the_guest": 1}}}}}, "structure": {"host": {"relaxed_in": "r²SCAN+rVV10", "relaxed_by": "our DFT code", "cell": {"a": 6.035}, "sites": [["Al", "4e", 0.2401, 0.2401, 0.2401], ["Sb", "3c", 0, 0.5, 0.5], ["As", "1a", 0, 0, 0]], "starting_structure": "an ordered model of a disordered alloy, made by putting other elements into a structure from the Materials Project or the Crystallography Open Database and relaxing it with the learned potential PET-OMat"}, "defect_in_r²SCAN+rVV10": {"supercell_vectors_Å": [[-6.035, -6.035, 6.035], [-6.035, 6.035, 6.035], [-6.035, 0.0, -12.07]], "the_16_nearest_atoms_from_the_guest_by_charge_Å": {"0, not settled": [["As", -1.41, -1.69, -1.48], ["Sb", 1.85, -1.43, 1.76], ["Sb", 1.98, 1.68, -1.37], ["Sb", -1.35, 1.75, 1.94], ["Al", -2.72, -0.14, -2.8], ["Al", -2.72, -3.02, 0.08], ["Al", -2.68, 3.12, 0.11], ["Al", 0.15, -3.01, -2.79], ["Al", 0.21, 3.1, -2.74], ["Al", -2.7, -0.07, 3.3], ["Al", 0.24, -2.91, 3.26], ["Al", 3.41, -0.06, -2.74], ["Al", 3.35, -2.91, 0.16], ["Al", 0.29, 3.18, 3.39], ["Sb", -4.21, 1.49, -1.32], ["Al", 3.46, 3.17, 0.17]], "-1": [["As", -1.59, -1.72, -1.23], ["Sb", -1.27, 1.56, 2.04], ["Sb", 1.97, 1.76, -1.16], ["Sb", 1.71, -1.36, 1.98], ["Al", -2.86, -0.11, -2.5], ["Al", 0.03, -3.0, -2.5], ["Al", 0.1, 3.13, -2.44], ["Al", 3.31, -0.07, -2.48], ["Al", -2.85, -2.99, 0.4], ["Al", -2.77, 3.08, 0.53], ["Al", 3.22, -2.89, 0.48], ["Sb", -1.35, 1.52, -3.98], ["Al", -2.78, 0.06, 3.55], ["Al", 0.14, -2.84, 3.51], ["Sb", 1.64, -1.49, -3.99], ["Al", 3.37, 3.23, 0.46]], "-2": [["As", -1.54, -1.5, -1.53], ["Sb", 1.82, -1.17, 1.85], ["Sb", 1.8, 1.89, -1.17], ["Sb", -1.16, 1.89, 1.81], ["Al", 0.17, -2.72, -2.75], ["Al", -2.75, -2.72, 0.17], ["Al", -2.74, 0.21, -2.74], ["Al", 3.32, -2.62, 0.28], ["Al", 3.32, 0.35, -2.62], ["Al", 0.25, -2.62, 3.34], ["Al", -2.66, 0.36, 3.3], ["Al", -2.65, 3.41, 0.3], ["Al", 0.29, 3.41, -2.66], ["Sb", 1.77, -1.17, -4.2], ["Sb", 1.77, -4.2, -1.22], ["Sb", -4.24, -1.17, 1.75]]}}}, "notes": {"on all the methods": ["Charges from 0 to −2 were calculated, in a supercell of 48 atoms whose images lie 10.5 Å apart. There, at one mean-value k-point, away from Γ, VASP relaxed 41 defect structures with PBEsol, and then, with r²SCAN+rVV10, the best at each charge that the defect held. A relaxation stops, often at its first step in the second functional, once it is predicted to gain under 4 meV more in the first or 8 meV in the second (16 after its first step), and that gain is counted. One that runs out of steps may have up to 50 meV left. The size correction (after Kumagai and Oba) uses a static permittivity of 11.3. Of the structures in PBEsol, 28 began from random distortions, at charges of 0, −1 and −2. Where PBEsol left other forms near the best there, the lowest few were relaxed in r²SCAN+rVV10 too. That stage found no clearly lower state that is counted.", "With r²SCAN+rVV10, VASP also ran the states that are stable or nearly so in a larger supercell, of 96 atoms whose images lie 14.8 Å apart, but at a charge of 0, a carrier that was held in the first cell didn't stay localised there by our test, which can be too strict. So they all keep the first cell's energies, of which that state's is less sure than usual.", "Only the nearest neighbours are listed, so longer bonds may be left out.", "Every value leaves out spin–orbit coupling, which in r²SCAN+rVV10 narrows the host's gap by 0.18 eV (16%).", "The host was relaxed with its symmetry kept. On a coarser k-mesh that both codes took, VASP's gap with the supercell's PAW files differs from our DFT code's in HSE06 by +0.018 eV (+1.3%), and in DD-RSH-CAM by +0.088 eV (+6.0%). The conduction-band bottom is set by our DFT code's gap, so depths below it from VASP's cells would change by as much against VASP's own.", "DD-RSH-CAM's share of exact exchange comes from the electronic permittivity in r²SCAN, and wasn't made self-consistent. Fitted to the screening in the random-phase approximation on r²SCAN's bands, its inverse range is 1.16 Å⁻¹.", "The search can still miss a lower structure. In 91 settled defects of a random sample, twelve further random starting structures at each charge that they held lowered the least energy at some Fermi level by over 0.1 eV in 11, in r²SCAN's first supercell. The median of those falls was 0.4 eV (17% of the gap), and the largest 1.9 eV. Counting unstable charges too, 27 of 424 states fell by over 0.1 eV. This record's values include no such further random structures.", "These energies are the first supercell's alone, at one k-point. ", "To scale any error here, 0.1 eV is 7% of this crystal's gap in HSE06. The tests and other runs of ours that the methods' notes cite mostly used earlier builds of the programs."], "on r²SCAN+rVV10": ["Aligned by the mean electrostatic potential, HSE06's valence-band top lies 0.26 eV below r²SCAN+rVV10's, and its conduction-band bottom 0.04 eV above r²SCAN+rVV10's, whose gap is 1.13 eV with the supercell's settings. Unless it is said below, a deep level stays put while those edges move, so its depth changes by that edge's shift.", "At a charge of −2, it has 1 As at 2.64 Å and 3 Sb at 2.86 Å, where Al had 1 As at 2.51 Å and 3 Sb at 2.65 Å, and lies 0.4 Å off the site. At a charge of −1, with one unpaired electron and 47% of the atoms' spin on one Sb, it has 1 As at 2.64 Å and 3 Sb at 2.87 to 2.94 Å, where Al had 1 As at 2.51 Å and 3 Sb at 2.65 Å, and lies 0.5 Å off the site. At a charge of 0, with two unpaired electrons and 64% of the atoms' spin on three Sb, it has 1 As at 2.65 Å and 3 Sb at 2.93 Å, where Al had 1 As at 2.51 Å and 3 Sb at 2.65 Å, and lies 0.3 Å off the site.", "These energies put the crystal 26 meV per atom above its competing phases of other formulas, which is within the functional's error, so it is taken as level with them, which narrows the chemical potentials' range or fixes them.", "At a charge of −2 the defect can capture a hole from the valence-band top, which frees 0.74 eV. The atoms then move, by 5.2 amu^½ Å in mass-weighted distance, and give 0.14 eV to phonons, so the emission peaks at 0.60 eV. Of that relaxation, 0.03 eV is the correction for the cell's size, mostly for the ions' polarisation beyond it. The motion and its forces are only those within the cell. The two states' parabolas cross 0.66 eV up, which is the classical barrier to capture without light. Any error in HSE06's gap passes into these energies. With the atoms held, the captured hole's level lies near its band as the supercell's own run has that, which needn't be at the edge from which these energies count. So it may be mixed with that band's states, which would weaken the forces, and the phonons' energy, the Huang–Rhys factor and any emission's width aren't settled. In our tests of an earlier version of this method in GaN, emission peaks were 0.15 to 0.9 eV too low, or 4 to 26% of its gap. This capture's relaxation rests on one k-point in the first supercell, and has no usable check on more. ", "The spin isn't settled, since with no unpaired electrons the charge of 0 lies only about 0.12 eV higher than with two. No run was made at a positive charge, since the search stops where PBEsol shows no level of the defect's own for more holes, so such a state isn't ruled out.", "The chemical potentials rest on energies at 0 K in r²SCAN+rVV10, by our DFT code, of the elements, the host and any competing phases, each relaxed within its symmetry and searched for lower magnetic states in small cells. Those phases were picked from lists of known and predicted crystals by earlier calculations and learned potentials' estimates, so one may have been missed. Unmeasured cells that seem to be only the host with a little of the guest weren't counted."], "on HSE06": ["Our DFT code then relaxed the perfect cell and five of the defect's structures in HSE06, on the same lattice but without dispersion forces. The perfect cell's atoms moved by up to 0.01 Å, which gained 0.00 eV, and the defect's structures were given the same moves beforehand. The valence-band top and the gap of 1.42 eV are HSE06's by our DFT code for the crystal's own cell, whose atoms were relaxed likewise, but on a k-mesh and with its symmetry kept. That hardly changed the gap.", "At each structure's end our DFT code searched for a lower electronic state, with the net spin free. The atoms were held in that search, so it can miss a state that is lower only once they have moved. For the states that count it found none more than 0.03 eV lower.", "As the Fermi level rises through the gap, the defect's charge goes from 0 to −1, then −2. (0/−1) lies 0.28 eV above the valence-band top and 1.15 eV below the conduction-band bottom. (−1/−2) lies 0.66 eV above the valence-band top and 0.77 eV below the conduction-band bottom. No positive state was found to be stable in the gap.", "Counting from the valence-band top, the study from r²SCAN+rVV10's energies, in the same gap, has (0/−1) at 0.37 eV; (−1/−2) at 0.74 eV.", "At a charge of −2, it has 1 As at 2.65 Å and 3 Sb at 2.86 Å, where Al had 1 As at 2.52 Å and 3 Sb at 2.65 Å, and lies 0.4 Å off the site. At a charge of −1, with one unpaired electron and 52% of the atoms' spin on one Sb, it has 1 As at 2.66 Å and 3 Sb at 2.91 Å, where Al had 1 As at 2.52 Å and 3 Sb at 2.65 Å, and lies 0.4 Å off the site. At a charge of 0, with two unpaired electrons and 50% of the atoms' spin on two Sb, it has 1 As at 2.66 Å and 3 Sb at 2.94 to 2.96 Å, where Al had 1 As at 2.52 Å and 3 Sb at 2.65 Å, and lies 0.3 Å off the site.", "The defect's own relaxation in HSE06 gained 0.02 eV at 0, 0.01 eV at −1 and 0.01 eV at −2.", "At a charge of −1 the defect can capture an electron from the conduction-band bottom, which frees 0.77 eV. The atoms then move, by 5.7 amu^½ Å in mass-weighted distance, and give 0.25 eV to phonons, so the emission peaks at 0.52 eV. By the forces that set off that motion, the phonons' mean energy is 24 meV, and so the Huang–Rhys factor is 11. That makes the band 0.18 eV wide at half its height in the cold, and 0.28 eV at 300 K. The two states' parabolas cross 0.27 eV up, which is the classical barrier to capture without light. Any error in HSE06's gap passes into these energies. Stiff modes rule the phonons' mean energy, so the Huang–Rhys factor is a lower bound. This hybrid's light, as it's calculated here, wasn't checked against measurement. This capture's relaxation rests on one k-point in the first supercell, and has no usable check on more. ", "No run was made at a positive charge, since the search stops where PBEsol shows no level of the defect's own for more holes, so such a state isn't ruled out.", "The search can miss holes that are trapped on separate anions, and the hybrid was given a further start for them only where its notes say so, on one choice of atoms. So a state with several holes may lie lower than any here, by some tenths of an eV or more, which would move or add levels on the valence band's side."], "on DD-RSH-CAM": ["Our DFT code then relaxed the perfect cell and five of the defect's structures in DD-RSH-CAM, on the same lattice but without dispersion forces. The perfect cell's atoms hardly moved. The valence-band top and the gap of 1.47 eV are DD-RSH-CAM's by our DFT code for the crystal's own cell, whose atoms were relaxed likewise, but on a k-mesh and with its symmetry kept. That hardly changed the gap. DD-RSH-CAM's share of exact exchange falls from 100% at short range to 10% at long range, which is the inverse of the crystal's electronic permittivity, and is half way between at 0.4 Å.", "At each structure's end our DFT code searched for a lower electronic state, with the net spin free. The atoms were held in that search, so it can miss a state that is lower only once they have moved. For the states that count it found none more than 0.03 eV lower.", "As the Fermi level rises through the gap, the defect's charge goes from 0 to −1, then −2. (0/−1) lies 0.32 eV above the valence-band top and 1.16 eV below the conduction-band bottom. (−1/−2) lies 0.70 eV above the valence-band top and 0.77 eV below the conduction-band bottom. No positive state was found to be stable in the gap.", "Counting from the valence-band top, the study from r²SCAN+rVV10's energies, in HSE06's gap of 1.4 eV, has (0/−1) at 0.37 eV; (−1/−2) at 0.74 eV. That puts (0/−1) 1.05 eV and (−1/−2) 0.69 eV below HSE06's conduction-band bottom.", "At a charge of −2, it has 1 As at 2.64 Å and 3 Sb at 2.85 Å, where Al had 1 As at 2.51 Å and 3 Sb at 2.65 Å, and lies 0.4 Å off the site. At a charge of −1, with one unpaired electron and 51% of the atoms' spin on one Sb, it has 1 As at 2.66 Å and 3 Sb at 2.90 Å, where Al had 1 As at 2.51 Å and 3 Sb at 2.65 Å, and lies 0.4 Å off the site. At a charge of 0, with two unpaired electrons and 59% of the atoms' spin on three Sb, it has 1 As at 2.66 Å and 3 Sb at 2.95 Å, where Al had 1 As at 2.51 Å and 3 Sb at 2.65 Å, and lies 0.3 Å off the site.", "The defect's own relaxation in DD-RSH-CAM gained 0.01 eV at 0, 0.01 eV at −1 and 0.00 eV at −2.", "At a charge of −1 the defect can capture an electron from the conduction-band bottom, which frees 0.77 eV. The atoms then move, by 5.8 amu^½ Å in mass-weighted distance, and give 0.24 eV to phonons, so the emission peaks at 0.53 eV. By the forces that set off that motion, the phonons' mean energy is 23 meV, and so the Huang–Rhys factor is 10. That makes the band 0.18 eV wide at half its height in the cold, and 0.27 eV at 300 K. The two states' parabolas cross 0.30 eV up, which is the classical barrier to capture without light. Any error in DD-RSH-CAM's gap passes into these energies. Stiff modes rule the phonons' mean energy, so the Huang–Rhys factor is a lower bound. This hybrid's light, as it's calculated here, wasn't checked against measurement. This capture's relaxation rests on one k-point in the first supercell, and has no usable check on more. ", "No run was made at a positive charge, since the search stops where PBEsol shows no level of the defect's own for more holes, so such a state isn't ruled out.", "The search can miss holes that are trapped on separate anions, and the hybrid was given a further start for them only where its notes say so, on one choice of atoms. So a state with several holes may lie lower than any here, by some tenths of an eV or more, which would move or add levels on the valence band's side."]}, "run_times": ["HSE06 single point, with a search for lower states, in our DFT code, 2 runs (48 atoms): 62 to 200 s each on 8 vCPUs (Intel Xeon).", "HSE06 relaxation, with a search for lower states, in our DFT code, 6 runs (48 atoms): 158 to 859 s each on 8 vCPUs (Intel Xeon).", "HSE06 band edges of the host in our DFT code (8 atoms): 7 s on 16 vCPUs (AMD EPYC).", "HSE06 relaxation of the host's own cell in our DFT code (8 atoms): 12 s on 8 vCPUs (Intel Xeon).", "HSE06 band edges of the host in our DFT code (8 atoms): 7 s on 8 vCPUs (AMD EPYC).", "DD-RSH-CAM single point, with a search for lower states, in our DFT code, 2 runs (48 atoms): 78 to 338 s each on 8 vCPUs (Intel Xeon).", "DD-RSH-CAM relaxation, with a search for lower states, in our DFT code, 6 runs (48 atoms): 130 to 1,350 s each on 8 vCPUs (Intel Xeon).", "DD-RSH-CAM band edges of the host in our DFT code (8 atoms): 8 s on 16 vCPUs (AMD EPYC).", "DD-RSH-CAM relaxation of the host's own cell in our DFT code (8 atoms): 22 s on 8 vCPUs (Intel Xeon).", "DD-RSH-CAM band edges of the host in our DFT code (8 atoms): 44 s on 8 vCPUs (Intel Xeon).", "HSE06 single point of a reference in our DFT code, 2 runs (1 atoms): 11 to 14 s each on 8 vCPUs (AMD EPYC).", "r²SCAN+rVV10 single point, with a search for lower states, in our DFT code, 4 runs (48 atoms): 56 to 111 s each on 8 vCPUs (Intel Xeon).", "r²SCAN+rVV10 single point of a reference in our DFT code, 2 runs (1 atoms): 3 to 4 s each on 8 vCPUs (AMD EPYC).", "G₀W₀ of the host in our DFT code (8 atoms): 25 s on 16 vCPUs (Intel Xeon).", "G₀W₀ of a doped supercell in our DFT code (48 atoms): 45 s on 16 vCPUs (AMD EPYC)."]}